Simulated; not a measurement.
{"formula": "BaIn(BO3)F2", "space_group": "P6_3/m", "property": "vacancy", "of": {"defect": "O vacancy", "charge": 0}, "method": {"name": "r²SCAN supercell, relaxed in a fixed cell", "program": "dft", "known_error": "In 25 pure metals the vacancy's energy was 0.3 eV from the measured one on average and up to 1.1 eV off, and O's in twelve oxides 0.8 eV and up to 1.9; no alloy or metallic compound was checked, and of magnetic compounds only two oxides, whose O vacancies were 0.3 and 0.9 eV too high."}, "notes": ["It is in a supercell of 64 atoms that repeats every 10.0 Å.", "In the compound the chemical potential of O is at most its element's, and wherever it is lower, the vacancy costs less by as much.", "Only the neutral defect was calculated, though in a crystal with a gap a charged one may cost less.", "The remaining notes are on the crystal's structure and ground state.", "The gap in r²SCAN is typically 20 to 30% too narrow, by our tests."], "structure": {"cell": {"a": 5.022, "c": 9.76}, "sites": [["Ba", "2b", 0, 0, 0], ["In", "2c", "1/3", "2/3", 0.25], ["B", "2d", "2/3", "1/3", 0.25], ["O", "6h", 0.3673, 0.0962, 0.25], ["F", "4f", "1/3", "2/3", 0.0336]], "relaxed_in": "r²SCAN", "starting_structure": "a calculated one from the Open Quantum Materials Database"}, "values": {"formation_energy_with_its_atom_put_in_its_element_eV": 5.03, "the_same_with_no_atom_moved_eV": 5.98, "element_as": "O₂ molecules", "change_of_net_moment_muB": 0.0}, "ground_state": {"method": "r²SCAN", "program": "dft", "energy_above_hull_meV_per_atom": 66, "magnetic_order": "none"}, "notes_on_the_results": {"notes": ["Relaxing moves the nearest atom, B, by 0.04 Å inwards. The distances that shorten by 0.4 Å or more, to under 3.6 Å, are 1 B–In from 2.90 to 2.38 Å and 1 In–O from 4.22 to 3.55 Å.", "The crystal's gap in r²SCAN is 4.42 eV, and the vacancy leaves 2.0 electrons in it, about 1.3 eV above the valence band. Further filled levels lie up to about 0.1 eV above the valence band.", "A learned potential (PET-OMat) gave DFT its first guess, and found no other low minimum by pushing the atoms around this vacancy. From the undistorted crystal, DFT reached the same energy."]}, "run_times": {"this_property": ["The learned potential PET-OMat, relaxations of a supercell with a vacancy (63 atoms, 1 defect position): 77 s on 16 vCPUs (AMD EPYC).", "r²SCAN relaxation in a fixed cell, 3 runs (8 k-points): from 15 s (63 atoms, 7 steps) to 30 s (63 atoms, 9 steps) on 16 vCPUs, summing to 69 s.", "r²SCAN single point, 5 runs (63 atoms): from 13 s (16 k-points) to 22 s (8 k-points, spin-polarised) on 16 vCPUs (AMD EPYC), summing to 79 s.", "r²SCAN single point, 3 runs: from 13 s (16 atoms, 32 k-points) to 41 s (63 atoms, 8 k-points) on 4 vCPUs (Intel Xeon), summing to 71 s.", "Together these used 65 vCPU-minutes.", "Its runs, timed or not, include those on the perfect crystal, but not any shared ones behind its element's energy."]}}